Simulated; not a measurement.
{"formula": "C16H19IO3S", "space_group": "P-1", "property": "relaxed structure and formation energy", "method": {"name": "r²SCAN+rVV10", "program": "dft", "known_error": "On molecular and organic crystals with hydrogen in our tests, none with a Hubbard U, it put 14 formation energies 0.1 eV per atom below their measured enthalpies, and made volumes 5% too small, on average. Its competing phases and elements may have used any of our builds. Put on one zero, their energies agreed within 0.13 meV per atom in nine of ten, but about one magnetic run in fifty ended in another state."}, "notes": ["The values with spin–orbit coupling rest on a further run, with no atom moved. All the others leave it out.", "The hull is built from a list of measured and predicted phases of these elements, in the same method. Most of those were relaxed by a learned potential and then loosely by DFT, which in a few left the potential's cell as it was.", "The formation energy leaves out zero-point energy, which matters with so much hydrogen.", "The cohesive energy is relative to free atoms, and not to free molecules.", "An organic compound can lie far above the hull and still keep, since its bonds change only over high barriers.", "The groups are judged by their atoms' distances, and leave out bonds to metals.", "A label such as C1 counts that element's sites, in the structure's order.", "The formation energy is relative to graphite, H₂ molecules, O₂ molecules, orthorhombic S₈ and solid I₂.", "Our list of phases has no other structure of this formula, so none was compared.", "In a crystal of molecules, the gap in r²SCAN+rVV10 was typically 35 to 45% narrower than by G₀W₀ in our tests."], "values": {"formation_energy_eV_per_atom": -0.19, "energy_above_hull_meV_per_atom": 161, "cohesive_energy_eV_per_atom": 4.71, "band_gap_eV": 3.28, "gap_is_direct": true, "least_direct_gap_eV": 3.28, "density_g_per_cm3": 1.82, "volume_Å3_per_atom": 9.52, "magnetic_order": "none", "formation_energy_with_spin_orbit_eV_per_atom": -0.189, "band_gap_with_spin_orbit_eV": 3.26, "least_direct_gap_with_spin_orbit_eV": 3.26, "covalent_groups_of_non_metals_per_formula_unit": {"C16H19IO3S": 1}, "dimensions_of_bonding": 0, "is_polar": false, "nearest_neighbours_Å": {"C–H": 1.08, "C–O": 1.36, "C–C": 1.37, "O–S": 1.45, "C–I": 2.1}, "neighbours": {"C1, C5, C12, C15 and C16": "2 H at 1.09 to 1.10 Å (107 to 108° apart) and 2 C at 1.52 to 1.53 Å (C–C–C 110 to 111°)", "C2 and C6": "1 O at 1.36 to 1.37 Å and 2 C at 1.37 to 1.47 Å", "C3 and C11": "1 H at 1.08 Å and 2 C at 1.39 to 1.40 Å (C–C–C 117 to 121°)", "C4 and C10": "3 C at 1.39 to 1.49 Å", "C7": "2 C at 1.37 and 1.44 Å (107° apart) and 1 S at 1.74 Å", "C8": "2 C at 1.39 and 1.40 Å (123° apart) and 1 I at 2.10 Å", "C9 and C14": "3 H at 1.09 Å and 1 C at 1.47 to 1.49 Å", "C13": "1 H at 1.10 Å, 2 C at 1.53 Å (C–C–C 112°) and 1 S at 1.80 Å", "H1, H2, H3, H4, H5, H6, H7, H8, H9, H10, H11, H12, H13, H14, H15, H16, H17, H18 and H19": "1 C at 1.08 to 1.10 Å", "O1": "2 C at 1.36 and 1.37 Å (108° apart)", "O2 and O3": "1 S at 1.45 Å", "S": "2 O at 1.45 Å (118° apart) and 2 C at 1.74 and 1.80 Å", "I": "1 C at 2.10 Å"}, "lowest_mixture_of_other_formulas": [{"formula": "CH4", "space_group": "I-43m", "share_of_atoms": 0.375, "formation_energy_eV_per_atom": -0.258, "structure_is_from": "the Materials Project"}, {"formula": "C", "share_of_atoms": 0.325}, {"formula": "(H3O)I·2H2O", "space_group": "Cc", "share_of_atoms": 0.275, "formation_energy_eV_per_atom": -0.923, "structure_is_by_analogy": true}, {"formula": "S", "share_of_atoms": 0.025}], "energy_above_that_mixture_meV_per_atom": 161}, "structure": {"cell": {"a": 6.702, "b": 8.43, "c": 14.056, "alpha": 102.81, "beta": 99.87, "gamma": 90.95}, "sites": [["C", "2i", 0.0385, 0.213, 0.4225], ["C", "2i", 0.0542, 0.3589, 0.8017], ["C", "2i", 0.0758, 0.2618, 0.1061], ["C", "2i", 0.0873, 0.7506, 0.0906], ["C", "2i", 0.0878, 0.0347, 0.3894], ["C", "2i", 0.0995, 0.3299, 0.9556], ["C", "2i", 0.1134, 0.7302, 0.1911], ["C", "2i", 0.1128, 0.8181, 0.9384], ["C", "2i", 0.12, 0.4211, 0.7215], ["C", "2i", 0.1895, 0.3388, 0.0532], ["C", "2i", 0.1986, 0.8271, 0.0365], ["C", "2i", 0.2281, 0.3192, 0.477], ["C", "2i", 0.254, 0.0223, 0.3267], ["C", "2i", 0.3935, 0.4216, 0.0965], ["C", "2i", 0.3944, 0.3034, 0.4144], ["C", "2i", 0.4455, 0.1258, 0.3824], ["H", "2i", 0.0287, 0.7427, 0.6428], ["H", "2i", 0.0042, 0.3924, 0.6549], ["H", "2i", 0.0486, 0.0394, 0.652], ["H", "2i", 0.0769, 0.7787, 0.5303], ["H", "2i", 0.1364, 0.2659, 0.1833], ["H", "2i", 0.1429, 0.9861, 0.4545], ["H", "2i", 0.1509, 0.5532, 0.7453], ["H", "2i", 0.1901, 0.4466, 0.498], ["H", "2i", 0.1989, 0.0594, 0.2571], ["H", "2i", 0.2618, 0.3674, 0.7064], ["H", "2i", 0.2871, 0.2817, 0.5458], ["H", "2i", 0.3443, 0.8899, 0.0695], ["H", "2i", 0.3462, 0.3532, 0.3487], ["H", "2i", 0.4015, 0.5458, 0.086], ["H", "2i", 0.4315, 0.4262, 0.1757], ["H", "2i", 0.4382, 0.885, 0.6639], ["H", "2i", 0.4685, 0.6255, 0.5437], ["H", "2i", 0.5104, 0.3569, 0.0606], ["H", "2i", 0.507, 0.0817, 0.4486], ["O", "2i", 0.1839, 0.396, 0.8901], ["O", "2i", 0.3262, 0.7318, 0.3655], ["O", "2i", 0.4934, 0.8181, 0.2387], ["S", "2i", 0.3161, 0.8144, 0.2849], ["I", "2i", 0.2729, 0.9331, 0.8535]], "relaxed_in": "r²SCAN+rVV10", "before_relaxation": {"source": "a measured one from the Crystallography Open Database", "space_group": "P-1", "cell": {"a": 6.864, "b": 8.498, "c": 14.232, "alpha": 102.51, "beta": 99.85, "gamma": 92.09}, "sites": [["C", "2i", 0.0462, 0.2121, 0.4181], ["C", "2i", 0.0545, 0.3523, 0.8021], ["C", "2i", 0.0707, 0.2612, 0.1033], ["C", "2i", 0.0868, 0.7539, 0.0907], ["C", "2i", 0.0906, 0.0357, 0.3852], ["C", "2i", 0.0962, 0.3262, 0.9549], ["C", "2i", 0.1103, 0.7348, 0.1904], ["C", "2i", 0.1148, 0.8192, 0.9402], ["C", "2i", 0.1225, 0.4118, 0.7226], ["C", "2i", 0.1829, 0.3363, 0.0516], ["C", "2i", 0.1977, 0.8287, 0.0376], ["C", "2i", 0.2338, 0.3175, 0.4726], ["C", "2i", 0.2537, 0.0236, 0.3243], ["C", "2i", 0.3856, 0.4191, 0.0949], ["C", "2i", 0.3948, 0.302, 0.4116], ["C", "2i", 0.4426, 0.1264, 0.3802], ["H", "2i", 0.0111, 0.747, 0.6399], ["H", "2i", 0.0201, 0.3827, 0.6633], ["H", "2i", 0.031, 0.0283, 0.6541], ["H", "2i", 0.053, 0.7811, 0.5385], ["H", "2i", 0.1207, 0.2642, 0.1702], ["H", "2i", 0.1328, 0.9904, 0.4433], ["H", "2i", 0.1478, 0.5297, 0.7421], ["H", "2i", 0.2021, 0.4319, 0.4888], ["H", "2i", 0.2048, 0.0663, 0.2651], ["H", "2i", 0.2449, 0.3628, 0.7094], ["H", "2i", 0.282, 0.2849, 0.5346], ["H", "2i", 0.3239, 0.8837, 0.0664], ["H", "2i", 0.3515, 0.345, 0.3527], ["H", "2i", 0.3892, 0.53, 0.0855], ["H", "2i", 0.4151, 0.4214, 0.165], ["H", "2i", 0.4562, 0.8806, 0.6622], ["H", "2i", 0.484, 0.6324, 0.55], ["H", "2i", 0.4846, 0.36, 0.0623], ["H", "2i", 0.497, 0.0855, 0.4386], ["O", "2i", 0.182, 0.3912, 0.8899], ["O", "2i", 0.3168, 0.7367, 0.3622], ["O", "2i", 0.4819, 0.8226, 0.2382], ["S", "2i", 0.3098, 0.8188, 0.2833], ["I", "2i", 0.2722, 0.9341, 0.8567]]}}, "measured": ["Measured at 173 K: a = 6.864 Å, b = 8.498 Å, c = 14.232 Å, α = 102.51°, β = 99.85° and γ = 92.09° (Seo et al., Acta Crystallographica E, 2011; COD 2231378). The relaxed volume is 4.3% smaller. In the measured cell, the relaxed fractional coordinates put every atom but H within 0.09 Å of its measured place, and every H within 0.22 Å. A measured place of H is often rough, above all where it was found with X-rays, which hardly see H and put it too near the atom that it is bonded to."], "notes_on_the_results": {"notes": ["DFT reaches this structure both by itself and after a learned potential has taken the relaxation's first steps. No distortion of lower symmetry was looked for, except any that an order of spins or orbitals brings, so the crystal may be unstable against one.", "The strongest bonds, judged by their lengths, form separate C₁₆H₁₉O₃SI groups, and the shortest contact between those is H–H at 2.22 Å. Between atoms other than H it is C–O at 3.16 Å.", "No moments survive from a start with parallel spins.", "The band gap is direct, at the zone-boundary point k = (0, 0, 0.5). The valence bands are as high at the zone-boundary point k = (0.5, 0, −0.5), to within 0.01 eV. Here k is in the reciprocal axes of the conventional cell."]}, "run_times": {"relaxation_and_ground_state": ["The learned potential PET-MAD, first guess at the structure, which DFT may not use (80 atoms): 78 s on 4 vCPUs (AMD EPYC).", "r²SCAN+rVV10 single point, 3 runs (80 atoms): from 9 s (12 k-points) to 25 s (12 k-points, spin-polarised) on 16 vCPUs, summing to 48 s.", "r²SCAN+rVV10 relaxation, 4 runs (80 atoms): from 11 s (18 k-points, 2 steps) to 56 s (12 k-points, 15 steps) on 16 vCPUs, summing to 2.4 min.", "r²SCAN+rVV10 single point with band energies, 2 runs (80 atoms, 18 k-points): 22 s (bands at 45 k-points) and 49 s (bands at 95 k-points) on 16 vCPUs (AMD EPYC).", "r²SCAN+rVV10+SOC single point with band energies (80 atoms, 12 k-points, bands at 12 k-points): 33 s on 16 vCPUs (AMD EPYC).", "Together these used 84 vCPU-minutes."]}}